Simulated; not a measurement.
{"formula": "AgZnF3", "space_group": "Cmcm", "property": "spin–orbit splittings at the band edges", "method": {"name": "r²SCAN with spin–orbit coupling", "program": "dft", "known_error": "In our tests on 11 semiconductors with no atom heavier than tellurium, r²SCAN's split-off energies were typically 5% under the measured ones (in Carrier and Wei, arXiv:cond-mat/0403409), while its gaps are usually too narrow, and its spin splittings have had only one test against measurement (Sakano et al., arXiv:1205.3005)."}, "notes": ["The bands, and so the gap, were made self-consistent with spin–orbit coupling, with no atom moved.", "The crystal has an inversion, which with time reversal keeps every level twofold, so no band's spins are split.", "Coordinates of k are in the reciprocal axes of the conventional cell.", "The remaining notes are on the crystal's structure and ground state.", "r²SCAN puts Cu's and Ag's filled d levels too high, so such a compound's gap is typically 1 to 2 eV too narrow, and can close."], "values": {"r²SCAN_gap_without_the_coupling_eV": 2.0, "r²SCAN_gap_with_the_coupling_eV": 1.9, "valence_top_at": "near k = (0.5, 0.5, 0.04)", "conduction_bottom_at": "Γ", "valence_spin_splitting_meV": 0, "valence_spin_splitting_coefficient_α_eV_Å": 0, "conduction_spin_splitting_meV": 0, "conduction_spin_splitting_coefficient_α_eV_Å": 0}, "structure": {"cell": {"a": 3.966, "b": 16.81, "c": 3.972}, "sites": [["Ag", "4c", 0, 0.1733, 0.25], ["Zn", "4c", 0, 0.4267, 0.25], ["F", "4c", 0, 0.3088, 0.25], ["F", "4c", 0, 0.5532, 0.25], ["F", "4c", 0, 0.9199, 0.25]], "relaxed_in": "r²SCAN", "starting_structure": "a calculated one from the Alexandria database"}, "ground_state": {"method": "r²SCAN", "program": "dft", "energy_above_hull_meV_per_atom": 55, "magnetic_order": "none"}, "notes_on_the_results": {"notes": ["Without the coupling, neither edge is a threefold level that lies clear of the other bands, so no split-off energy is given.", "The remaining notes are on the crystal's structure and ground state.", "The crystal lies 55 meV per atom above another structure of this formula, one built by analogy in space group R-3c."]}, "run_times": {"this_property": ["r²SCAN+SOC single point with band energies (10 atoms, 72 k-points, with a search for the band edges over many further k-points): 10 s on 16 vCPUs (AMD EPYC)."]}}